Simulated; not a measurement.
{"formula": "ZnP4", "space_group": "P4_12_12", "property": "elastic stiffness", "method": {"name": "r²SCAN, from the stresses under small strains with the atoms relaxed, at 0 K", "program": "dft", "known_error": "In our tests of r²SCAN on semiconductors and insulators without moments, the bulk modulus was typically 6% from the measured one (167 crystals), and the shear modulus 4%, mostly too high (57)."}, "notes": ["The remaining notes are on the crystal's structure and ground state.", "The gap in r²SCAN is typically 20 to 30% too narrow, by our tests."], "caution": "Some of these results are doubtful; see the notes after them.", "structure": {"cell": {"a": 5.021, "c": 14.531}, "sites": [["Zn", "4a", 0.1969, 0.1969, 0], ["P", "8b", 0.0122, 0.8988, 0.1251], ["P", "8b", 0.0748, 0.6813, 0.799]], "relaxed_in": "r²SCAN", "starting_structure": "a calculated one from the Materials Project"}, "values": {"bulk_modulus_GPa": null, "shear_modulus_GPa": null, "young_modulus_GPa": null, "poisson_ratio": null, "elastically_stable": null, "elastic_constants_GPa": null, "density_g_per_cm3": 3.43}, "ground_state": {"method": "r²SCAN", "program": "dft", "energy_above_hull_meV_per_atom": 57, "magnetic_order": "none"}, "notes_on_the_results": {"notes": ["A strain of about 1% moves atoms by up to 0.29 Å, too far for the stresses to be taken as linear in it, so there are no reliable elastic constants. The crystal is very soft along that motion, or unstable. Atoms of the site Zn move furthest, one of them roughly along [1−10], under the strain ε₂ = +1%, ε₅ = −1.5% (x along a and y in the plane of a and b).", "A linear fit to the stresses all the same gives, in GPa, C₁₁ = 101, C₁₂ = 46.5, C₁₃ = 35.6, C₃₃ = 144, C₄₄ = 35.1, C₆₆ = 53.2 (atoms relaxed under strains of about 1%, x along a and y in the plane of a and b). Hill's mean of those gives a bulk modulus of 64.1 GPa and a shear modulus of 38.7 GPa. These numbers may be far off, and don't count as results."]}, "run_times": {"this_property": ["r²SCAN relaxation in a fixed cell for the elastic constants, 4 runs (20 atoms, 50 k-points): from 21 s (5 steps) to 38 s (9 steps) on 16 vCPUs (AMD EPYC), summing to 1.9 min."]}}